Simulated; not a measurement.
{"material": "amorphous Zr₀.₇Si₀.₃O₁.₂₂N₀.₅₂ on Ge", "family": "amorphous insulators on silicon, germanium and other cubic channels", "design": {"channel": "Ge", "host": "Zr", "guest": "Si", "share": 0.3, "nitrogen": 0.3}, "what": "one periodic stack of amorphous Zr₀.₇Si₀.₃O₁.₂₂N₀.₅₂ and Ge(001), with two interfaces", "formula": "Zr35Ge88N30O71Si15", "method": "A stack is periodic, with two abrupt interfaces on Ge(001), and has no native oxide, interlayer, hydrogen or fixed charge. The insulator has just enough extra anions to take the electrons of the faces' cut bonds. The insulator was melted and quenched between the faces by the learned potential PET-MAD, with every mass set to 25 u, under restraints that keep the channel whole, its back bonds free of anions, the anions apart and the film unpolarised. Then r²SCAN relaxed it for up to about eight steps at one k-point, with the channel's inner planes held, and lined up the two sides by the potentials at their atoms. The insulator's edges are medians over 6 cells of the glass alone, which PET-MAD quenched and r²SCAN relaxed. They are from PBE0 with 1/ε∞ of exact exchange, in one snapshot of PET-MAD's zero-point and 300 K vibrations. The channel's edges are HSE06's at r²SCAN's lattice, with the valence edge raised as spin–orbit coupling raises r²SCAN's. The code is our DFT code, but for the channel's lattice and spin–orbit shift and the glass's ε∞, which are VASP's.", "check_against_measurements": {"summary": "This method failed its check, against internal photoemission from one group on 12 channels and photoemission from seven groups on silicon. Between channels, a change in the insulator's conduction edge over the channel's valence edge was 0.68 eV off (root mean square), where 0.5 was allowed and predicting no change gives 0.70. A change of insulator was 0.69 eV off for electrons, against 0.64, and 0.87 for holes, against 0.92. Without silica, both were about twice as far off as predicting no change. Against internal photoemission, the conduction edges of insulators other than silica lay 0.5 eV too low on silicon, on average, and 0.5 eV too high on germanium. Barriers for holes were 0.7 eV too high on average, and Al₂O₃'s and HfO₂'s on silicon 0.9 to 2.3 eV too high. Nine of the alloy channels weren't compared, SiGe among them. The channel's gap, which the barrier for electrons subtracts, is unchecked, as are the density, the permittivity and the bonds.", "properties": {}}, "caveats": ["The potential feels no long-range field, and it sets where the ions near the interface end up, and so the interface's dipole. Melting eight pairs again in r²SCAN moved their mean barriers by up to 0.7 eV, and the standard errors leave that out.", "A stack has a gap if r²SCAN gives it over 0.3 eV at its one k-point. The others are averaged in, and the mean is unsound if they are the majority.", "By our own rule, a cell is partly crystallised if its cations' strongest Bragg peak is over half a perfect crystal's. Glassy ones have 0.15 to 0.4 of it, and some lie between.", "The hybrid's gaps of these glasses can miss those of real films by about 2 eV either way. Silica's is 9.9 eV against a measured 8.9 (Afanas'ev and Stesmans, 2000)."], "this_stack": {"electron_barrier_ev": 1.576, "hole_barrier_ev": 2.119, "r2scan_gap_at_one_k_point_ev": 0.67}, "mean_of_all_stacks": {"electron_barrier_ev": 2.101, "hole_barrier_ev": 1.594, "percent_with_a_gap": 50.0}, "partly_crystallised": false, "strongest_bragg_peak_of_the_cations": 0.222, "mean_atom_of_the_channel_faces": {"bonds_to_insulator_anions": 1.938, "bonds_to_insulator_cations": 0.0, "bonds_along_the_face": 0.0, "share_with_under_four_bonds": 0.062}, "largest_force_left_ev_angstrom": 0.076, "quench_ps": 13.8, "structure_from_learned_potential": {"lattice_angstrom": [[11.361, 0.0, 0.0], [0.0, 11.361, 0.0], [0.0, 0.0, 32.68]], "sites_fractional": [["Ge", 0.0469, 0.0187, 0.4326], ["Ge", 0.2587, 0.2137, 0.4465], ["Ge", 0.0307, 0.5349, 0.4258], ["Ge", 0.2371, 0.7408, 0.4311], ["Ge", 0.5477, 0.0421, 0.4403], ["Ge", 0.7453, 0.2493, 0.4379], ["Ge", 0.52, 0.5295, 0.4294], ["Ge", 0.7486, 0.7064, 0.4418], ["Ge", 0.1452, 0.3671, 0.399], ["Ge", 0.3905, 0.1251, 0.3939], ["Ge", 0.1389, 0.881, 0.3858], ["Ge", 0.3831, 0.6375, 0.3878], ["Ge", 0.6235, 0.3722, 0.3911], ["Ge", 0.8863, 0.1322, 0.396], ["Ge", 0.6428, 0.8754, 0.4006], ["Ge", 0.8743, 0.6262, 0.3863], ["Ge", 0.008, 0.2561, 0.3509], ["Ge", 0.2633, 0.0085, 0.3468], ["Ge", 0.0036, 0.7558, 0.3464], ["Ge", 0.2545, 0.5009, 0.3498], ["Ge", 0.5005, 0.2524, 0.3476], ["Ge", 0.7587, 0.0014, 0.352], ["Ge", 0.5116, 0.7657, 0.3492], ["Ge", 0.748, 0.4955, 0.3469], ["Ge", 0.125, 0.125, 0.3042], ["Ge", 0.375, 0.375, 0.3042], ["Ge", 0.125, 0.625, 0.3042], ["Ge", 0.375, 0.875, 0.3042], ["Ge", 0.625, 0.125, 0.3042], ["Ge", 0.875, 0.375, 0.3042], ["Ge", 0.625, 0.625, 0.3042], ["Ge", 0.875, 0.875, 0.3042], ["Ge", 0.0, 0.0, 0.2607], ["Ge", 0.25, 0.25, 0.2607], ["Ge", 0.0, 0.5, 0.2607], ["Ge", 0.25, 0.75, 0.2607], ["Ge", 0.5, 0.0, 0.2607], ["Ge", 0.75, 0.25, 0.2607], ["Ge", 0.5, 0.5, 0.2607], ["Ge", 0.75, 0.75, 0.2607], ["Ge", 0.125, 0.375, 0.2173], ["Ge", 0.375, 0.125, 0.2173], ["Ge", 0.125, 0.875, 0.2173], ["Ge", 0.375, 0.625, 0.2173], ["Ge", 0.625, 0.375, 0.2173], ["Ge", 0.875, 0.125, 0.2173], ["Ge", 0.625, 0.875, 0.2173], ["Ge", 0.875, 0.625, 0.2173], ["Ge", 0.0, 0.25, 0.1738], ["Ge", 0.25, 0.0, 0.1738], ["Ge", 0.0, 0.75, 0.1738], ["Ge", 0.25, 0.5, 0.1738], ["Ge", 0.5, 0.25, 0.1738], ["Ge", 0.75, 0.0, 0.1738], ["Ge", 0.5, 0.75, 0.1738], ["Ge", 0.75, 0.5, 0.1738], ["Ge", 0.125, 0.125, 0.1304], ["Ge", 0.375, 0.375, 0.1304], ["Ge", 0.125, 0.625, 0.1304], ["Ge", 0.375, 0.875, 0.1304], ["Ge", 0.625, 0.125, 0.1304], ["Ge", 0.875, 0.375, 0.1304], ["Ge", 0.625, 0.625, 0.1304], ["Ge", 0.875, 0.875, 0.1304], ["Ge", 0.9994, 0.9997, 0.0857], ["Ge", 0.2462, 0.2546, 0.0904], ["Ge", 0.9967, 0.5051, 0.0849], ["Ge", 0.2471, 0.7537, 0.0859], ["Ge", 0.5005, 0.0003, 0.0859], ["Ge", 0.7423, 0.2572, 0.0842], ["Ge", 0.4964, 0.5025, 0.0849], ["Ge", 0.7414, 0.7624, 0.0866], ["Ge", 0.1374, 0.3823, 0.0457], ["Ge", 0.3556, 0.1185, 0.0493], ["Ge", 0.121, 0.8724, 0.0396], ["Ge", 0.3692, 0.6307, 0.0417], ["Ge", 0.6114, 0.3763, 0.0366], ["Ge", 0.8777, 0.1352, 0.0446], ["Ge", 0.6426, 0.9031, 0.0381], ["Ge", 0.8618, 0.6376, 0.0439], ["Ge", 0.0134, 0.255, 0.0042], ["Ge", 0.207, 0.0381, 0.9996], ["Ge", 0.9768, 0.7628, 0.9965], ["Ge", 0.2817, 0.4709, 0.9936], ["Ge", 0.4732, 0.2287, 0.0013], ["Ge", 0.7998, 0.0107, 0.9888], ["Ge", 0.5117, 0.7659, 0.0029], ["Ge", 0.7106, 0.5446, 0.9983], ["O", 0.6071, 0.6562, 0.9755], ["Si", 0.3378, 0.0687, 0.8459], ["N", 0.0613, 0.8911, 0.8966], ["O", 0.3357, 0.1751, 0.6921], ["O", 0.3122, 0.8864, 0.7457], ["N", 0.6249, 0.8127, 0.6447], ["N", 0.8201, 0.0828, 0.9397], ["Zr", 0.5214, 0.3892, 0.7587], ["O", 0.9082, 0.6305, 0.7035], ["N", 0.1051, 0.9401, 0.7212], ["Zr", 0.7857, 0.228, 0.7228], ["Zr", 0.1839, 0.2872, 0.6808], ["Zr", 0.6015, 0.0648, 0.7909], ["O", 0.2103, 0.553, 0.6007], ["Zr", 0.4475, 0.0073, 0.9269], ["O", 0.6991, 0.4777, 0.8371], ["Zr", 0.5512, 0.2722, 0.6079], ["Zr", 0.002, 0.7349, 0.4984], ["Zr", 0.2763, 0.9943, 0.6944], ["O", 0.5688, 0.7458, 0.8706], ["N", 0.8855, 0.5283, 0.6341], ["O", 0.4597, 0.8243, 0.9526], ["N", 0.6937, 0.3592, 0.7577], ["Zr", 0.9763, 0.9758, 0.6803], ["Zr", 0.8895, 0.9224, 0.5809], ["O", 0.8253, 0.3149, 0.8778], ["O", 0.5944, 0.4146, 0.5091], ["O", 0.2878, 0.6376, 0.8952], ["O", 0.1332, 0.4989, 0.7784], ["O", 0.8941, 0.2262, 0.7705], ["O", 0.6506, 0.9093, 0.8168], ["O", 0.2853, 0.8219, 0.4773], ["O", 0.7825, 0.5107, 0.9515], ["Zr", 0.2679, 0.3883, 0.5965], ["O", 0.8146, 0.3598, 0.4687], ["O", 0.3986, 0.5379, 0.9618], ["Si", 0.5657, 0.6999, 0.6733], ["O", 0.7964, 0.7704, 0.5922], ["O", 0.1506, 0.8733, 0.8039], ["O", 0.4638, 0.4164, 0.8177], ["Zr", 0.6658, 0.9793, 0.6749], ["Zr", 0.6154, 0.0597, 0.5278], ["O", 0.3034, 0.91, 0.5442], ["O", 0.2121, 0.1102, 0.8262], ["N", 0.0966, 0.1423, 0.9744], ["N", 0.4531, 0.4211, 0.5844], ["Zr", 0.6187, 0.813, 0.5754], ["O", 0.6526, 0.4425, 0.6192], ["O", 0.6093, 0.9827, 0.891], ["O", 0.6906, 0.0695, 0.7342], ["Zr", 0.4624, 0.6478, 0.9226], ["O", 0.0117, 0.3402, 0.8223], ["O", 0.9206, 0.0904, 0.8626], ["Zr", 0.4676, 0.334, 0.8738], ["Zr", 0.0107, 0.3729, 0.7534], ["N", 0.5254, 0.976, 0.5787], ["Zr", 0.3645, 0.0202, 0.5927], ["Zr", 0.1854, 0.8229, 0.8604], ["O", 0.2504, 0.4526, 0.5352], ["Zr", 0.7941, 0.3347, 0.8142], ["O", 0.5881, 0.6355, 0.5791], ["N", 0.2894, 0.0437, 0.952], ["N", 0.6614, 0.1369, 0.4655], ["O", 0.7454, 0.0458, 0.6212], ["Si", 0.1689, 0.8482, 0.7551], ["Si", 0.2062, 0.585, 0.5523], ["O", 0.5261, 0.1159, 0.9669], ["O", 0.1778, 0.0825, 0.5706], ["O", 0.3072, 0.3879, 0.8954], ["O", 0.119, 0.2439, 0.7343], ["O", 0.4356, 0.0614, 0.8108], ["O", 0.1008, 0.19, 0.8942], ["O", 0.5911, 0.5651, 0.7674], ["N", 0.9579, 0.0963, 0.5992], ["O", 0.8079, 0.4576, 0.5587], ["Zr", 0.7251, 0.1602, 0.8893], ["N", 0.1053, 0.6597, 0.4495], ["Zr", 0.9347, 0.7512, 0.8949], ["O", 0.1348, 0.0835, 0.6559], ["O", 0.3109, 0.4057, 0.6582], ["O", 0.3292, 0.9377, 0.8696], ["O", 0.5002, 0.7534, 0.7126], ["O", 0.9105, 0.8972, 0.9741], ["Si", 0.8459, 0.153, 0.6281], ["O", 0.5043, 0.4021, 0.6975], ["O", 0.3084, 0.6771, 0.5394], ["O", 0.482, 0.0114, 0.6994], ["Si", 0.1803, 0.5591, 0.7341], ["N", 0.3818, 0.1588, 0.8864], ["O", 0.3179, 0.9294, 0.6422], ["O", 0.8008, 0.2865, 0.6169], ["N", 0.8417, 0.6727, 0.4879], ["O", 0.3471, 0.2535, 0.4895], ["O", 0.0271, 0.8772, 0.5463], ["O", 0.4858, 0.0076, 0.489], ["O", 0.8113, 0.8853, 0.6919], ["Si", 0.479, 0.1553, 0.7021], ["O", 0.58, 0.1889, 0.6676], ["N", 0.8735, 0.3965, 0.7071], ["Zr", 0.248, 0.2141, 0.9301], ["Zr", 0.7472, 0.4909, 0.5021], ["Zr", 0.7094, 0.4443, 0.8987], ["Si", 0.3648, 0.7954, 0.5197], ["Zr", 0.0124, 0.5348, 0.8298], ["O", 0.6123, 0.2121, 0.5577], ["O", 0.4059, 0.6811, 0.8097], ["Zr", 0.0512, 0.1738, 0.8355], ["N", 0.643, 0.5947, 0.456], ["O", 0.8946, 0.562, 0.8819], ["N", 0.0941, 0.4739, 0.6996], ["N", 0.9858, 0.675, 0.9504], ["O", 0.9615, 0.8544, 0.6356], ["Zr", 0.3759, 0.7091, 0.7518], ["O", 0.5002, 0.206, 0.7479], ["Zr", 0.9924, 0.0503, 0.9207], ["O", 0.6883, 0.6338, 0.6889], ["N", 0.6778, 0.1858, 0.8263], ["N", 0.8848, 0.5016, 0.7862], ["O", 0.4047, 0.4978, 0.4653], ["Si", 0.4034, 0.4935, 0.6827], ["Zr", 0.4239, 0.3978, 0.5129], ["Zr", 0.8188, 0.7265, 0.6538], ["N", 0.4762, 0.5918, 0.6505], ["O", 0.1055, 0.4844, 0.8824], ["N", 0.1563, 0.099, 0.4667], ["N", 0.8773, 0.1342, 0.6786], ["O", 0.3878, 0.1989, 0.6024], ["N", 0.1321, 0.2821, 0.6193], ["N", 0.5326, 0.5151, 0.8893], ["Si", 0.5375, 0.5309, 0.606], ["O", 0.9494, 0.3509, 0.9679], ["O", 0.3493, 0.3076, 0.9758], ["Si", 0.2295, 0.5065, 0.9069], ["N", 0.3321, 0.5378, 0.726], ["Si", 0.0989, 0.1398, 0.6089], ["O", 0.0516, 0.7005, 0.848], ["Si", 0.652, 0.8655, 0.8642], ["Zr", 0.5481, 0.5894, 0.8297], ["Zr", 0.7645, 0.5278, 0.7398], ["O", 0.0278, 0.9112, 0.4739], ["Si", 0.9497, 0.5058, 0.6805], ["O", 0.0791, 0.6262, 0.5373], ["Si", 0.8, 0.4342, 0.6071], ["Zr", 0.155, 0.9805, 0.5171], ["N", 0.1704, 0.4822, 0.9542], ["N", 0.1829, 0.7044, 0.7434], ["Zr", 0.9855, 0.4966, 0.9359], ["N", 0.6132, 0.292, 0.9078], ["O", 0.5031, 0.7903, 0.5245], ["O", 0.7409, 0.937, 0.5421], ["O", 0.7824, 0.8245, 0.8798]]}, "structure_after_r2scan": {"lattice_angstrom": [[11.361, 0.0, 0.0], [0.0, 11.361, 0.0], [0.0, 0.0, 32.68]], "sites_fractional": [["Ge", 0.0394, 0.0122, 0.4308], ["Ge", 0.2529, 0.2014, 0.4449], ["Ge", 0.0299, 0.5281, 0.4212], ["Ge", 0.2312, 0.7342, 0.4299], ["Ge", 0.5421, 0.0333, 0.4386], ["Ge", 0.7374, 0.2397, 0.4374], ["Ge", 0.5118, 0.5234, 0.4302], ["Ge", 0.7413, 0.6976, 0.4405], ["Ge", 0.1439, 0.3584, 0.3982], ["Ge", 0.3868, 0.1184, 0.3931], ["Ge", 0.134, 0.8765, 0.385], ["Ge", 0.381, 0.6338, 0.3879], ["Ge", 0.6158, 0.3663, 0.3922], ["Ge", 0.8812, 0.1292, 0.3954], ["Ge", 0.639, 0.8707, 0.4003], ["Ge", 0.8668, 0.6203, 0.3855], ["Ge", 0.0053, 0.2523, 0.35], ["Ge", 0.2596, 0.0041, 0.3459], ["Ge", 0.999, 0.7502, 0.3459], ["Ge", 0.2522, 0.4983, 0.3493], ["Ge", 0.4964, 0.2484, 0.3469], ["Ge", 0.7551, 0.9981, 0.3513], ["Ge", 0.5091, 0.7626, 0.3486], ["Ge", 0.7415, 0.4892, 0.3466], ["Ge", 0.125, 0.125, 0.3042], ["Ge", 0.375, 0.375, 0.3042], ["Ge", 0.125, 0.625, 0.3042], ["Ge", 0.375, 0.875, 0.3042], ["Ge", 0.625, 0.125, 0.3042], ["Ge", 0.875, 0.375, 0.3042], ["Ge", 0.625, 0.625, 0.3042], ["Ge", 0.875, 0.875, 0.3042], ["Ge", 0.0, 0.0, 0.2607], ["Ge", 0.25, 0.25, 0.2607], ["Ge", 0.0, 0.5, 0.2607], ["Ge", 0.25, 0.75, 0.2607], ["Ge", 0.5, 0.0, 0.2607], ["Ge", 0.75, 0.25, 0.2607], ["Ge", 0.5, 0.5, 0.2607], ["Ge", 0.75, 0.75, 0.2607], ["Ge", 0.125, 0.375, 0.2173], ["Ge", 0.375, 0.125, 0.2173], ["Ge", 0.125, 0.875, 0.2173], ["Ge", 0.375, 0.625, 0.2173], ["Ge", 0.625, 0.375, 0.2173], ["Ge", 0.875, 0.125, 0.2173], ["Ge", 0.625, 0.875, 0.2173], ["Ge", 0.875, 0.625, 0.2173], ["Ge", 0.0, 0.25, 0.1738], ["Ge", 0.25, 0.0, 0.1738], ["Ge", 0.0, 0.75, 0.1738], ["Ge", 0.25, 0.5, 0.1738], ["Ge", 0.5, 0.25, 0.1738], ["Ge", 0.75, 0.0, 0.1738], ["Ge", 0.5, 0.75, 0.1738], ["Ge", 0.75, 0.5, 0.1738], ["Ge", 0.125, 0.125, 0.1304], ["Ge", 0.375, 0.375, 0.1304], ["Ge", 0.125, 0.625, 0.1304], ["Ge", 0.375, 0.875, 0.1304], ["Ge", 0.625, 0.125, 0.1304], ["Ge", 0.875, 0.375, 0.1304], ["Ge", 0.625, 0.625, 0.1304], ["Ge", 0.875, 0.875, 0.1304], ["Ge", 0.9976, 0.9986, 0.0861], ["Ge", 0.2505, 0.2513, 0.0899], ["Ge", 0.9993, 0.5014, 0.0849], ["Ge", 0.2447, 0.7566, 0.0875], ["Ge", 0.5016, 0.9974, 0.0863], ["Ge", 0.7406, 0.2569, 0.0849], ["Ge", 0.4945, 0.4996, 0.0843], ["Ge", 0.7449, 0.757, 0.0867], ["Ge", 0.1389, 0.3764, 0.0447], ["Ge", 0.3561, 0.1109, 0.0488], ["Ge", 0.1134, 0.8642, 0.0403], ["Ge", 0.3682, 0.6379, 0.0441], ["Ge", 0.6041, 0.3649, 0.0354], ["Ge", 0.8749, 0.1338, 0.0455], ["Ge", 0.6399, 0.8934, 0.0381], ["Ge", 0.8602, 0.6284, 0.043], ["Ge", 0.0148, 0.2451, 0.0047], ["Ge", 0.2053, 0.0234, 0.0018], ["Ge", 0.9669, 0.7566, 0.995], ["Ge", 0.2578, 0.5059, 0.9975], ["Ge", 0.4722, 0.2084, 0.9976], ["Ge", 0.7913, 0.0071, 0.9919], ["Ge", 0.5138, 0.7531, 0.003], ["Ge", 0.7071, 0.53, 0.9991], ["O", 0.6034, 0.6393, 0.977], ["Si", 0.3235, 0.0504, 0.8464], ["N", 0.044, 0.8752, 0.8946], ["O", 0.3189, 0.1573, 0.6901], ["O", 0.2943, 0.8666, 0.7446], ["N", 0.6086, 0.7953, 0.6444], ["N", 0.8058, 0.0727, 0.9416], ["Zr", 0.5041, 0.3709, 0.7584], ["O", 0.8919, 0.613, 0.7026], ["N", 0.0901, 0.9199, 0.7185], ["Zr", 0.7705, 0.2105, 0.7218], ["Zr", 0.1684, 0.2742, 0.6787], ["Zr", 0.5839, 0.0454, 0.789], ["O", 0.1928, 0.5324, 0.5989], ["Zr", 0.4383, 0.9851, 0.9266], ["O", 0.6818, 0.4559, 0.837], ["Zr", 0.538, 0.2545, 0.6059], ["Zr", 0.9956, 0.7246, 0.4954], ["Zr", 0.2612, 0.9749, 0.6929], ["O", 0.5524, 0.7262, 0.87], ["N", 0.8683, 0.5099, 0.6338], ["O", 0.4573, 0.8049, 0.9531], ["N", 0.6766, 0.3409, 0.7569], ["Zr", 0.9611, 0.9582, 0.6782], ["Zr", 0.8769, 0.9037, 0.5792], ["O", 0.8109, 0.2942, 0.8766], ["O", 0.587, 0.4001, 0.5043], ["O", 0.2807, 0.6201, 0.8952], ["O", 0.1188, 0.4774, 0.7774], ["O", 0.8771, 0.2093, 0.7696], ["O", 0.6261, 0.8863, 0.8139], ["O", 0.2678, 0.81, 0.4787], ["O", 0.7723, 0.4883, 0.9517], ["Zr", 0.2546, 0.3685, 0.5936], ["O", 0.8103, 0.3501, 0.4676], ["O", 0.3868, 0.5247, 0.9649], ["Si", 0.5494, 0.6821, 0.6728], ["O", 0.7805, 0.754, 0.5916], ["O", 0.1305, 0.8582, 0.8019], ["O", 0.449, 0.3921, 0.8191], ["Zr", 0.6503, 0.9638, 0.6737], ["Zr", 0.6024, 0.045, 0.5263], ["O", 0.2901, 0.8961, 0.5447], ["O", 0.1946, 0.0888, 0.8284], ["N", 0.0937, 0.1258, 0.9768], ["N", 0.44, 0.4067, 0.5821], ["Zr", 0.604, 0.799, 0.5753], ["O", 0.6371, 0.4247, 0.6179], ["O", 0.5975, 0.9618, 0.8893], ["O", 0.6749, 0.0507, 0.7322], ["Zr", 0.4492, 0.6306, 0.9232], ["O", 0.0015, 0.3194, 0.8219], ["O", 0.9026, 0.0707, 0.866], ["Zr", 0.4483, 0.3176, 0.8767], ["Zr", 0.9965, 0.3513, 0.7528], ["N", 0.512, 0.965, 0.5781], ["Zr", 0.3498, 0.0073, 0.5924], ["Zr", 0.1695, 0.809, 0.8581], ["O", 0.2383, 0.4368, 0.5332], ["Zr", 0.7761, 0.3132, 0.8139], ["O", 0.5743, 0.6205, 0.5784], ["N", 0.2819, 0.0162, 0.9533], ["N", 0.6541, 0.1265, 0.4648], ["O", 0.7296, 0.0296, 0.6198], ["Si", 0.1508, 0.8294, 0.7535], ["Si", 0.1933, 0.5679, 0.5509], ["O", 0.5251, 0.0882, 0.9661], ["O", 0.1634, 0.0679, 0.5688], ["O", 0.2879, 0.3738, 0.8991], ["O", 0.1007, 0.2242, 0.7309], ["O", 0.4194, 0.0488, 0.8107], ["O", 0.0848, 0.1707, 0.8972], ["O", 0.5741, 0.5459, 0.7681], ["N", 0.9421, 0.0782, 0.5977], ["O", 0.7923, 0.4424, 0.5579], ["Zr", 0.7124, 0.138, 0.8887], ["N", 0.0968, 0.6536, 0.4454], ["Zr", 0.919, 0.7348, 0.8905], ["O", 0.1189, 0.0595, 0.653], ["O", 0.2958, 0.3898, 0.6559], ["O", 0.3173, 0.918, 0.869], ["O", 0.4804, 0.733, 0.7117], ["O", 0.9094, 0.8997, 0.977], ["Si", 0.8308, 0.1354, 0.6269], ["O", 0.4866, 0.3832, 0.6972], ["O", 0.2962, 0.662, 0.5402], ["O", 0.4656, 0.9938, 0.6993], ["Si", 0.1632, 0.5405, 0.7331], ["N", 0.3679, 0.1389, 0.8869], ["O", 0.307, 0.9121, 0.6407], ["O", 0.7856, 0.269, 0.6153], ["N", 0.8376, 0.6601, 0.4856], ["O", 0.3412, 0.245, 0.487], ["O", 0.0152, 0.8644, 0.5438], ["O", 0.4759, 0.9949, 0.4864], ["O", 0.7963, 0.8686, 0.69], ["Si", 0.4613, 0.1379, 0.7007], ["O", 0.5615, 0.1695, 0.6656], ["N", 0.8577, 0.3792, 0.7071], ["Zr", 0.2398, 0.1899, 0.9323], ["Zr", 0.7403, 0.4794, 0.5005], ["Zr", 0.6954, 0.4234, 0.8985], ["Si", 0.35, 0.7813, 0.5206], ["Zr", 0.0003, 0.5111, 0.8298], ["O", 0.598, 0.1997, 0.5552], ["O", 0.3873, 0.6573, 0.8097], ["Zr", 0.0358, 0.1548, 0.8397], ["N", 0.6359, 0.588, 0.4563], ["O", 0.8805, 0.5447, 0.881], ["N", 0.0772, 0.4557, 0.6987], ["N", 0.9594, 0.6708, 0.9485], ["O", 0.9472, 0.836, 0.6337], ["Zr", 0.3588, 0.6898, 0.7516], ["O", 0.4845, 0.1882, 0.7465], ["Zr", 0.9776, 0.0308, 0.9238], ["O", 0.6719, 0.6173, 0.689], ["N", 0.6695, 0.1594, 0.8247], ["N", 0.8697, 0.4807, 0.7866], ["O", 0.395, 0.4966, 0.4661], ["Si", 0.3876, 0.4758, 0.6816], ["Zr", 0.4177, 0.3877, 0.5113], ["Zr", 0.8025, 0.709, 0.6532], ["N", 0.4616, 0.5733, 0.6495], ["O", 0.0908, 0.4679, 0.8846], ["N", 0.149, 0.0893, 0.4653], ["N", 0.862, 0.1178, 0.6772], ["O", 0.3714, 0.1882, 0.5996], ["N", 0.1174, 0.2633, 0.6181], ["N", 0.5201, 0.4964, 0.8911], ["Si", 0.5229, 0.5149, 0.6047], ["O", 0.9526, 0.3376, 0.967], ["O", 0.3562, 0.2729, 0.9689], ["Si", 0.2144, 0.4952, 0.9089], ["N", 0.3147, 0.519, 0.7248], ["Si", 0.0835, 0.1213, 0.6074], ["O", 0.0439, 0.6787, 0.847], ["Si", 0.6342, 0.8452, 0.8614], ["Zr", 0.5291, 0.5681, 0.8299], ["Zr", 0.75, 0.5092, 0.7404], ["O", 0.0172, 0.9026, 0.4713], ["Si", 0.9328, 0.4878, 0.6799], ["O", 0.0692, 0.6112, 0.5337], ["Si", 0.7843, 0.417, 0.6061], ["Zr", 0.145, 0.9673, 0.5147], ["N", 0.1528, 0.5008, 0.9564], ["N", 0.166, 0.6851, 0.743], ["Zr", 0.9698, 0.489, 0.9364], ["N", 0.5991, 0.2709, 0.9062], ["O", 0.4886, 0.7774, 0.5244], ["O", 0.7267, 0.9206, 0.5412], ["O", 0.7673, 0.8067, 0.8747]]}, "definitions": "The barrier for holes is the channel's valence edge less the insulator's, and that for electrons is the insulator's conduction edge less the channel's. By our own rule, the glass's valence edge passes over one filled level for every 20 anions, which in oxides usually puts it 0.2 to 0.7 eV under the highest, and with nitrogen can put it further. Its conduction edge passes over up to as many empty levels that are spread over fewer than ten atoms.", "run_times": ["r²SCAN and HSE06 on the channel's crystal in our DFT code (8 atoms): 44 s on 16 vCPUs (Intel Xeon).", "melt, quench and vibrations of the glass with PET-MAD, 6 runs (107 atoms): 1,400 to 2,606 s each on 4 vCPUs (AMD EPYC, Intel Xeon).", "r²SCAN relaxation of the glass in our DFT code, 6 runs (107 atoms): 253 to 746 s each on 16 vCPUs (AMD EPYC, Intel Xeon).", "levels of the glass in our DFT code, once with HSE06 and twice with dielectric-dependent PBE0, 6 runs (107 atoms): 296 to 709 s each on 16 vCPUs (Intel Xeon).", "melt and quench of the insulator on the channel with PET-MAD, 10 runs (239 atoms): 594 to 1,401 s each on 16 vCPUs (AMD EPYC, Intel Xeon).", "r²SCAN relaxation of the stack in our DFT code, 10 runs (239 atoms): 313 to 1,068 s each on 16 vCPUs (AMD EPYC, Intel Xeon)."]}